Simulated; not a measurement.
{"step": "Si–O + H₂ → Si–H + H–O", "site": "one of the stack's own Si–O bonds", "place": "0.4 Å into the Si₀.₂₅Ge₀.₇₅ from interface 1, relaxed Si₀.₂₅Ge₀.₇₅(001) under SiO₂", "stack": "SiO₂ on relaxed Si₀.₂₅Ge₀.₇₅(001)", "series": ["the step X–Y + H₂ → X–H + H–Y (X and Y are the bond's own atoms), at the bonds of one interface in a stack of SiO₂ on relaxed Si₀.₂₅Ge₀.₇₅(001), at interface 1, relaxed Si₀.₂₅Ge₀.₇₅(001) under SiO₂"], "model": "The clean cell has 212 atoms and is 11.2 × 11.2 Å in the plane. It repeats 18 Å of Si₀.₂₅Ge₀.₇₅ and 12 Å of amorphous SiO₂, with no vacuum. In the plane the Si₀.₂₅Ge₀.₇₅ has r²SCAN's lattice constant (a = 5.611 Å). The alloy is ordered, but its atoms that bond to the film's anions are all Si, and those that bear H are Ge. Its band edges are those of a 16-atom cell of another order, which in r²SCAN lay within 0.06 eV (about 10% of the gap) of the mean of six random 64-atom ones. The film is one small, fully bonded network of about 2.2 g/cm³, which stands in for the glass. The channel's atoms with one, two and three bonds to O number 5, 2 and 1 at interface 1, and 4, 3 and 2 at interface 2. The cell has the bonds of a model of SiO₂ on relaxed Si₀.₅Ge₀.₅(001). That is one of 48 networks that were annealed by switching bonds under a model of springs, with four H atoms on chosen sorts of site. The learned potential PET-MAD relaxed the lowest, and r²SCAN chose among eight for a low energy, a clean gap, a small field in the channel and a usual density. The cell was aged until 47 anneals and pushes with PET-MAD proposed nothing that r²SCAN put 0.01 eV lower. r²SCAN then relaxed its atoms and its period. A real interface has many local structures, and this is only one. The alloy's order has two planes of pure Ge and two of half Ge in turn, which a trend with depth will follow.", "method": "Plane-wave PAW DFT in our DFT code, with waves that fade out about a cutoff of 510 eV and end at 561, the one k-point (¼, ¼, ¼) and 0.01 eV of Gaussian smearing. A model of springs sketched routes for this step, with its possible partners and the sides from which they meet. A learned potential followed those, and proposed 2 routes. The meta-GGA r²SCAN took a single point at each one's top, and relaxed the ends of each, with all atoms free in a fixed lattice. It ran a climbing-image nudged elastic band of five inner images on 2 of them, and the one with about the lowest top is given, with a preference for the named bonds and for low ends. The screened hybrid HSE06 then relaxed that route's ends and band again. The values in the double range-separated hybrid HISS are single points on HSE06's structures. The values in r²SCAN+rVV10 and the GGA RPBE are single points on r²SCAN's structures. The periodic images of each stage's fitted dipole are removed by this study's own model of layered dielectrics. Every functional's start, top and end were solved with a search for lower electronic states. This is one step at one site of one model, and another mechanism can be lower. The energies have no vibrations, tunnelling or temperature.", "known_errors": "Against 10 measured activation energies of H₂'s reaction with dangling bonds and of the H's loss, with zero-point terms, HSE06 was 0.35 eV off on average (16% of their size). That missed our marks, but beat predicting no change between like cases. The others' mean misses were: HISS 0.36 eV (17%), r²SCAN 0.39 eV (18%). At the Si and Ge of a channel, its barriers counted from H₂ in the gas were on average 0.33 eV too low (21%), and its energies to free an H atom 0.48 eV too high (18%). Some of the measured barriers count from H₂ dissolved in the oxide, which could move that first error by 0.1 eV (6%) either way. Those are all in Si, SiGe, SiC or SiO₂, and no other material's, passivant's or step's energy was checked. In 162 cases drawn at random, a wider search from another seed found a top over 0.1 eV lower in r²SCAN for 11, by up to 1.05 eV (65% of its barrier). In 124 cases, VASP's r²SCAN barrier on the same structures differed by 0.01 eV on average (0.9%).", "notes": ["In r²SCAN another route's end, with the products placed otherwise, lies 0.06 eV under this one's, so the barrier from there is that much higher."], "conventions": "The reaction energy is the end's less the start's. Each is this route's own local minimum, with the reactants or the products side by side, and their lowest form can lie well under it. Atoms keep their numbers in the clean stack, but for added ones and the site's own H, which follow those, and z runs across the layers. Each near atom is given in one periodic image, so a bond may cross the cell's edge. An IAO charge is an atom's charge in our DFT code's intrinsic atomic orbitals.", "bonds_in_HSE06": {"broken": ["Si98–O189", "H213–H214"], "formed": ["Si98–H213", "O189–H214"]}, "barrier_eV": {"HSE06": 2.15, "HISS": 2.35, "r²SCAN": 2.21, "r²SCAN+rVV10": 2.21, "RPBE": 2.02}, "reverse_barrier_eV": {"HSE06": 0.89, "HISS": 1.03, "r²SCAN": 0.85, "r²SCAN+rVV10": 0.85, "RPBE": 0.72}, "reaction_energy_eV": {"HSE06": 1.26, "HISS": 1.32, "r²SCAN": 1.36, "r²SCAN+rVV10": 1.36, "RPBE": 1.29}, "eV over the neutral site alone and H₂ in the gas": {"start": {"HSE06": 0.18, "HISS": 0.13, "r²SCAN": 0.11, "r²SCAN+rVV10": 0.01, "RPBE": 0.42}, "top": {"HSE06": 2.33, "HISS": 2.48, "r²SCAN": 2.32, "r²SCAN+rVV10": 2.22, "RPBE": 2.44}, "end": {"HSE06": 1.44, "HISS": 1.45, "r²SCAN": 1.47, "r²SCAN+rVV10": 1.37, "RPBE": 1.72}}, "agreement_of_the_functionals": {"spread_of_the_barrier": "0.33 eV, or 15% of HSE06's barrier", "all_give_the_reaction_energy_one_sign": true}, "paths": {"HSE06": {"distance_along_it_angstrom": [0.0, 0.99, 3.43, 4.91, 6.39, 7.63, 8.85], "uncorrected_energy_eV": [0.0, 0.06, 0.54, 2.15, 1.49, 1.37, 1.26], "lengths_angstrom": {"Si98–O189": [1.67, 1.66, 1.67, 1.93, 2.91, 3.19, 3.17], "Si98–H213": [3.14, 3.35, 2.73, 1.76, 1.5, 1.49, 1.47], "O189–H214": [3.0, 2.42, 2.01, 1.1, 0.96, 0.96, 0.96], "H213–H214": [0.74, 0.74, 0.75, 1.15, 1.52, 1.56, 2.54]}}, "r²SCAN": {"distance_along_it_angstrom": [0.0, 0.69, 1.83, 3.85, 5.37, 6.99, 8.59], "uncorrected_energy_eV": [0.0, 0.03, 0.18, 0.58, 2.21, 1.54, 1.36], "lengths_angstrom": {"Si98–O189": [1.67, 1.67, 1.66, 1.68, 1.98, 2.96, 3.13], "Si98–H213": [3.13, 3.37, 3.07, 2.74, 1.74, 1.5, 1.47], "O189–H214": [2.99, 2.71, 2.41, 2.01, 1.11, 0.96, 0.96], "H213–H214": [0.74, 0.74, 0.74, 0.74, 1.14, 1.66, 2.68]}}}, "hydrogen's_vibrations_in_r²SCAN": {"moving_atoms_with_all_others_held": ["H213", "H214"], "harmonic_modes_per_cm": {"start": [263, 298, 321, 328, 430, 4402], "top": ["847i", 531, 957, 1112, 1571, 1854], "end": [215, 601, 650, 867, 2270, 3692], "H₂ in the gas": [4437]}, "zero_point_energy_to_add_eV": {"barrier": {"H": -0.001, "D": -0.001}, "top_over_H₂_in_the_gas": {"H": 0.1, "D": 0.07}, "reverse_barrier": {"H": -0.141, "D": -0.1}, "reaction_energy": {"H": 0.14, "D": 0.099}}}, "rates": {"about": "Estimates as (kT/h) exp(−barrier/kT), with any zero-point term above, and with no entropy or tunnelling. They are for atoms that already lie as at that end, so the supply of a reactant isn't in them. A barrier under 0.15 eV has none, nor has a path with no top between its ends, or an end that is held or that lies over a dip. The isotope ratio is from the harmonic partition functions of the modes above. An error of 0.1 eV is a factor of 18 at 125 °C, and of 6 at 400 °C.", "forward at 125 °C": {"log10_per_second": {"HSE06": -14.3, "HISS": -16.8, "r²SCAN": -15.0, "r²SCAN+rVV10": -15.0, "RPBE": -12.6}, "spread_in_decades": 4.2, "rate_over_that_with_D_for_every_moving_H": 2.1}, "forward at 400 °C": {"log10_per_second": {"HSE06": -2.9, "HISS": -4.4, "r²SCAN": -3.4, "r²SCAN+rVV10": -3.4, "RPBE": -2.0}, "spread_in_decades": 2.4, "rate_over_that_with_D_for_every_moving_H": 2.1}, "reverse at 125 °C": {"log10_per_second": {"HSE06": 3.4, "HISS": 1.7, "r²SCAN": 3.9, "r²SCAN+rVV10": 3.9, "RPBE": 5.6}, "spread_in_decades": 3.9, "rate_over_that_with_D_for_every_moving_H": 4.4}, "reverse at 400 °C": {"log10_per_second": {"HSE06": 7.5, "HISS": 6.5, "r²SCAN": 7.8, "r²SCAN+rVV10": 7.8, "RPBE": 8.8}, "spread_in_decades": 2.3, "rate_over_that_with_D_for_every_moving_H": 2.7}}, "electrons_in_HSE06": {"gap of Si₀.₂₅Ge₀.₇₅, eV": 0.83, "start": {"iao_charges": {"H213": 0.0, "H214": 0.0, "Si98": 0.5, "O189": -0.91}}, "top": {"iao_charges": {"H213": -0.25, "H214": 0.33, "Si98": 0.36, "O189": -0.83}}, "end": {"iao_charges": {"H213": -0.06, "H214": 0.41, "Si98": 0.01, "O189": -0.85}}}, "ends_in_HSE06": {"start": [{"atom": "H213", "bonds_angstrom": {"H214": 0.743}}, {"atom": "H214", "bonds_angstrom": {"H213": 0.743}}, {"atom": "Si98", "bonds_angstrom": {"O189": 1.669, "Si128": 2.366, "Si90": 2.384, "Ge95": 2.427}, "bond_angles_degrees": [101.2, 106.0, 107.1, 111.3, 115.0, 115.2]}, {"atom": "O189", "bonds_angstrom": {"Si133": 1.618, "Si98": 1.669}, "bond_angles_degrees": [140.1]}], "end": [{"atom": "H213", "bonds_angstrom": {"Si98": 1.466}}, {"atom": "H214", "bonds_angstrom": {"O189": 0.961}}, {"atom": "Si98", "bonds_angstrom": {"H213": 1.466, "Si90": 2.333, "Si128": 2.361, "Ge95": 2.389}, "bond_angles_degrees": [94.8, 102.8, 104.5, 114.7, 115.7, 122.8]}, {"atom": "O189", "bonds_angstrom": {"H214": 0.961, "Si133": 1.625}, "bond_angles_degrees": [116.3]}]}, "near_atoms_in_HSE06_angstrom": {"start": {"H214": [1.18, 2.25, 0.49], "O189": [0.39, -0.63, 0.46], "H213": [0.95, 1.55, 0.43], "Si98": [1.38, -1.35, -0.67], "Si133": [-0.51, -1.02, 1.75], "O158": [-1.99, -0.41, 1.63], "O182": [-1.89, 2.07, 0.86], "Si99": [-2.07, 2.22, -0.78], "Ge95": [2.67, 0.31, -1.89], "Si90": [-0.01, -2.75, -2.02], "O155": [-0.64, -2.6, 1.9], "Si113": [-2.57, 1.07, 1.94], "O188": [0.11, -0.48, 3.12], "Si92": [-0.24, 2.99, -2.12], "Ge81": [-1.45, -1.27, -3.32], "Si128": [2.66, -2.96, 0.5], "O185": [1.12, 1.89, 3.3], "Si114": [1.35, 0.34, 3.69], "O193": [2.7, -0.21, 3.02], "O183": [1.45, -3.99, 0.92], "O190": [-2.22, 1.53, 3.44], "O179": [3.32, -2.46, 1.88], "Si103": [4.19, 1.77, -0.61], "H107": [1.08, 4.45, 0.44], "O201": [3.65, 2.94, 0.43], "Ge100": [0.87, 4.78, -1.03], "Si124": [1.56, 3.38, 3.72], "O156": [2.33, 4.05, 2.45], "Si123": [3.79, 3.54, 1.93]}, "top, those over 0.1 Å from the start": {"H214": [0.0, 0.0, 0.0], "O189": [0.43, -0.58, 0.83], "H213": [0.11, 0.05, -1.14], "Si98": [1.3, -1.2, -0.78], "Si133": [-0.57, -1.06, 2.06], "O158": [-2.01, -0.41, 1.83], "Ge95": [2.76, 0.32, -1.96], "O155": [-0.68, -2.64, 2.09], "O188": [0.05, -0.56, 3.45], "Si128": [2.58, -2.81, 0.46], "Si114": [1.33, 0.35, 3.81], "O193": [2.65, -0.23, 3.11], "O183": [1.4, -3.87, 0.9], "O190": [-2.25, 1.62, 3.49]}, "end, those over 0.1 Å from the start": {"H214": [-0.03, 1.22, 1.23], "O189": [0.37, 0.35, 1.33], "H213": [0.4, -0.71, -0.38], "Si98": [1.48, -1.46, -1.01], "Si133": [-0.51, -0.74, 2.16], "O158": [-2.08, -0.41, 2.01], "O182": [-1.89, 1.97, 0.91], "Ge95": [2.78, 0.25, -2.05], "Si90": [0.05, -2.87, -2.21], "O155": [-0.2, -2.23, 1.68], "Si113": [-2.66, 1.11, 2.06], "O188": [-0.02, -0.56, 3.69], "O185": [0.98, 1.91, 3.47], "Si114": [1.28, 0.38, 3.95], "O193": [2.58, -0.21, 3.21], "O183": [1.55, -4.02, 0.93], "O190": [-2.33, 1.71, 3.53], "O179": [3.25, -2.25, 1.78], "O201": [3.6, 2.85, 0.38], "O156": [2.29, 3.96, 2.39]}}, "other_routes_in_r²SCAN": ["Its top lies 0.17 eV over the given one's."], "run_times": ["r²SCAN relaxation in our DFT code (212 atoms): 55 s on 16 vCPUs (AMD EPYC).", "r²SCAN single point with a search for lower states in our DFT code, 4 runs (212 to 214 atoms): 140 to 237 s each on 16 vCPUs (AMD EPYC, Intel Xeon, Intel Xeon 6975P-C).", "sketches of the reaction's routes from a model of springs: 6 s on 2 vCPUs (Intel Xeon).", "searches for saddles and their ends with a learned potential, and not DFT (214 atoms): 19 s on one shared H100.", "r²SCAN single point in our DFT code, 2 runs (214 atoms): 60 to 218 s each on 16 vCPUs (AMD EPYC, Intel Xeon).", "r²SCAN relaxation of a reaction's end in our DFT code, 4 runs (214 atoms): 97 to 425 s each on 16 vCPUs (AMD EPYC, Intel Xeon, Intel Xeon 6975P-C).", "r²SCAN elastic band in our DFT code, 2 runs (214 atoms): 950 to 1,138 s each on 16 vCPUs (AMD EPYC).", "HSE06 relaxation in our DFT code (212 atoms): 328 s on 16 vCPUs (AMD EPYC).", "HSE06 single point with a search for lower states in our DFT code (212 atoms): 38 s on one H200.", "HSE06 relaxation of a reaction's end in our DFT code, 2 runs (214 atoms): 382 to 942 s each on 16 vCPUs (Intel Xeon 6975P-C, Intel Xeon Platinum 8488C).", "HSE06 elastic band in our DFT code (214 atoms): 3,843 s on 32 vCPUs (Intel Xeon).", "HSE06 single point with a search for lower states in our DFT code, 3 runs (214 atoms): 717 to 749 s each on 32 vCPUs (AMD EPYC).", "HISS single point with a search for lower states in our DFT code, 3 runs (214 atoms): 768 to 865 s each on 32 vCPUs (AMD EPYC, Intel Xeon).", "HISS single point with a search for lower states in our DFT code (212 atoms): 64 s on one H100.", "RPBE single point with a search for lower states in our DFT code, 4 runs (212 to 214 atoms): 84 to 216 s each on 16 vCPUs (AMD EPYC, AMD EPYC 9755, Intel Xeon).", "r²SCAN+rVV10 single point with a search for lower states in our DFT code, 4 runs (212 to 214 atoms): 110 to 560 s each on 16 vCPUs (AMD EPYC, Intel Xeon).", "r²SCAN displacements of hydrogen in our DFT code, 3 runs (214 atoms): 402 to 819 s each on 16 vCPUs (AMD EPYC, Intel Xeon 6975P-C, Intel Xeon Platinum 8488C)."]}